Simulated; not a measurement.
{"formula": "CrTe2", "space_group": "P-3m1", "property": "the elastic constants, and the bulk, shear and Young's moduli, in HSE06+D3", "method": {"name": "small strains in HSE06, starting from the crystal as relaxed in HSE06+D3", "program": "dft", "run_in": "HSE06+D3", "in_general": "The crystal is relaxed in HSE06, with D3 dispersion if its ground state is in HSE06+D3 or has layers, chains or molecules, and strained slightly along each independent direction, in its magnetic order. Each cell's atoms are relaxed on a coarse k-mesh, and r²SCAN's change of stress on a fine one corrects for that, except in magnetic, correlated or nearly gapless insulators. The moduli are Hill's means at 0 K. The DFT code relaxes the crystal and each strained cell's atoms, and gives the stresses. Our own scripts combine them and fit the constants.", "caveats": ["Those differ slightly, which adds to the error of any difference between the runs, and can by itself fail a check."]}, "caution": "Some of these results are doubtful; see the notes after them.", "structure": {"cell": {"a": 3.782, "c": 5.778}, "sites": [["Cr", "1a", 0, 0, 0], ["Te", "2d", "1/3", "2/3", 0.2662]], "relaxed_in": "HSE06+D3", "starting_structure": "a calculated one from the Materials Project"}, "values": {"bulk_modulus_in_HSE06+D3_in_GPa": 55, "shear_modulus_in_HSE06+D3_in_GPa": 18, "Young's_modulus_in_HSE06+D3_in_GPa": 49}, "notes_on_the_results": {"notes": ["The DFT code strained the relaxed crystal in HSE06+D3. Its largest moment is 3.19 μB. Its stresses are corrected for a coarse k-mesh by runs of r²SCAN+rVV10. r²SCAN+rVV10 has next to no gap there, so a second coarse mesh checks that correction.", "Elastic constants in GPa (atoms relaxed under strains of about 2%, x along a and y in the plane of a and b): C₁₁ = 82.9, C₁₂ = 38.3, C₁₃ = 45.6, C₃₃ = 70.2, C₄₄ = 27.9, C₁₄ = −16.9.", "A polycrystal, by Hill's mean: bulk modulus 55.0 GPa, shear modulus 18.0 GPa, Young's modulus 48.8 GPa, Poisson's ratio 0.35. The crystal is so anisotropic that the mean is only a rough guide, since Reuss's and Voigt's bounds put the shear modulus between 13.4 and 22.7 GPa.", "With 144 k-points on the coarse mesh in place of 72, the bulk and shear moduli are 55.0 and 21.0 GPa, and single strains' stiffnesses move by up to 49%.", "Held at HSE06+D3's lattice and not its own, and with its atoms relaxed, r²SCAN+rVV10 gives a bulk modulus of 64.6 GPa and a shear modulus of 23.6 GPa."], "on_the_method": {"caveats": ["The DFT code strained the relaxed crystal in HSE06+D3. Its largest moment is 3.19 μB. Its stresses are corrected for a coarse k-mesh by runs of r²SCAN+rVV10.", "With 144 k-points on the coarse mesh in place of 72, the bulk and shear moduli are 55.0 and 21.0 GPa, and single strains' stiffnesses move by up to 49%.", "D3's coefficients change steeply with this crystal's size, which may have given it a false cell, energy, modulus or magnetic order."]}}, "run_times": {"this_calculation": ["r²SCAN+rVV10 relaxation in a fixed cell for the elastic constants, 5 runs (6 atoms, 1,944 k-points, spin-polarised): from 44 s (4 steps) to 2.7 min (5 steps) on 16 vCPUs (AMD EPYC), summing to 9.0 min.", "HSE06+D3 relaxation in a fixed cell for the elastic constants, 5 runs (6 atoms, 72 k-points, spin-polarised, 3 steps): 69 s to 3.2 min each on 16 vCPUs, summing to 13 min.", "r²SCAN+rVV10 single point for the elastic constants, 9 runs (6 atoms, spin-polarised): from 10 s (72 k-points) to 20 s (144 k-points) on 4 vCPUs (Intel Xeon), summing to 2.4 min.", "r²SCAN+rVV10 single point for the elastic constants, 5 runs (6 atoms, 1,944 k-points, spin-polarised): 13 to 61 s each on 16 vCPUs, summing to 2.9 min.", "HSE06+D3 single point for the elastic constants, 4 runs (6 atoms, 144 k-points, spin-polarised): 2.9 to 4.5 min each on 16 vCPUs, summing to 16 min.", "Together these used 11 vCPU-hours."]}}